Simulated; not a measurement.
{"formula": "Pd3SbAs", "space_group": "C2/m", "property": "band gap", "method": {"name": "HSE06, without phonons or spin–orbit coupling, but for the values that name the coupling", "program": "dft", "known_error": "In our tests HSE06 closed several narrow gaps, of up to 0.3 eV, and an optical one of 0.75 eV. A zero can also be false where the real crystal has a lower symmetry."}, "caution": "The crystal's structure or ground state is in some doubt; see the notes after the results.", "values": {"band_gap_eV": 0.0, "band_gap_with_spin_orbit_eV": 0.0}, "structure": {"cell": {"a": 12.6, "b": 4.729, "c": 7.306, "beta": 123.86}, "sites": [["Pd", "4i", 0.1241, 0, 0.0289], ["Pd", "4i", 0.2162, 0, 0.7535], ["Pd", "4i", 0.3377, 0, 0.5162], ["Sb", "4i", 0.387, 0, 0.1943], ["As", "4i", 0.0954, 0, 0.3338]], "relaxed_in": "r²SCAN", "starting_structure": "a calculated one from the Alexandria database"}, "ground_state": {"method": "r²SCAN", "program": "dft", "energy_above_hull_meV_per_atom": 62, "band_gap_eV": 0.0, "band_gap_with_spin_orbit_eV": 0.0, "magnetic_order": "none"}, "notes_on_the_results": {"notes": ["When HSE06 is made self-consistent with spin–orbit coupling, there is still no gap.", "The remaining notes are on the crystal's structure and ground state.", "The crystal's relaxation began in space group P-1 with 10 atoms in the primitive cell, and ended within 0.03 Å of the higher symmetry of space group C2/m.", "Started from a learned potential's guess instead, DFT relaxes the crystal into another form, with space group P-1 and 17.92 Å³ per atom, which is 17 meV per atom lower, and which the energy above the hull doesn't count."]}, "run_times": {"this_property": ["HSE06 single point with band energies (10 atoms, 90 k-points, bands at 12 k-points): 42 s on 16 vCPUs (AMD EPYC).", "r²SCAN+SOC single point with band energies (10 atoms, 175 k-points, with a search for the band edges over many further k-points): 46 s on 16 vCPUs (AMD EPYC).", "HSE06+SOC single point with band energies (10 atoms, 90 k-points, bands at 5 k-points): 4.2 min on 32 vCPUs (AMD EPYC).", "Together these used 2.6 vCPU-hours."]}}